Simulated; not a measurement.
{"formula": "LaAg2BiO2Se2", "space_group": "P4mm", "property": "piezoelectric response", "method": {"name": "r²SCAN, from the Berry phases and stresses of strained cells, the Born charges and the vibrations at Γ, at 0 K", "program": "dft", "known_error": "In our tests of r²SCAN on three crystals like wurtzite, d₃₃ was 2 to 20% from the measured one, and a soft crystal's coefficients, or those whose electrons' and atoms' parts largely cancel, can be much further off."}, "notes": ["The coefficients are the independent ones of one domain, in Voigt's notation, with x along a and y in the plane of a and b. e is for a held strain, and d for a free crystal. Both change sign in the inverted crystal.", "The values leave out spin–orbit coupling.", "The remaining notes are on the crystal's structure and ground state.", "The ground state's two gaps alone don't show whether spin–orbit coupling has inverted the bands.", "r²SCAN puts Cu's and Ag's filled d levels too high, so such a compound's gap is typically 0.6 to 1.1 eV too narrow, and can close.", "With spin–orbit coupling a gap in r²SCAN is usually too narrow, unless the bands are inverted, so it needn't be nearer the real one than the gap without."], "caution": "Some of these results are doubtful; see the notes after them.", "structure": {"cell": {"a": 4.066, "c": 9.49}, "sites": [["Ag", "2c", 0.5, 0, 0], ["La", "1a", 0, 0, 0.3693], ["Bi", "1b", 0.5, 0.5, 0.6255], ["O", "2c", 0.5, 0, 0.5044], ["Se", "1a", 0, 0, 0.8064], ["Se", "1b", 0.5, 0.5, 0.204]], "relaxed_in": "r²SCAN", "starting_structure": "a calculated one from the Open Quantum Materials Database"}, "values": {"largest_longitudinal_e_C_per_m2": null, "largest_longitudinal_d_pC_per_N": null, "largest_shear_d_pC_per_N": null, "size_of_hydrostatic_d_pC_per_N": null, "largest_longitudinal_g_mV_m_per_N": null, "largest_thickness_coupling_k2_percent": null, "largest_shear_thickness_coupling_k2_percent": null, "largest_clamped_film_e31f_C_per_m2": null, "largest_harvesting_figure_GPa": null, "e_C_per_m2": null, "d_pC_per_N": null}, "ground_state": {"method": "r²SCAN", "program": "dft", "energy_above_hull_meV_per_atom": 11, "magnetic_order": "none"}, "notes_on_the_results": {"notes": ["No reliable coefficients were found. With the atoms free, the lowest eigenvalue of the elastic constants, which counts a shear's constant twice, is −111.3 GPa, and still −45.2 GPa with the vibrations and strains stiffened by their likely error, so in this method the structure is mechanically unstable. The lowest eigenvalue belongs to the strain ε₄, with x along a and y in the plane of a and b. What the strained cells gave in r²SCAN follows. Those numbers are for a cell that is held in this shape, and don't count as results. Elastic constants, with the atoms free and no field: C₁₁ = 139, C₁₂ = 60.7, C₁₃ = 51.0, C₃₃ = 92.9, C₄₄ = −55.7 and C₆₆ = 45.0 GPa. Piezoelectric stress coefficients, with x along a and y in the plane of a and b: e₁₅ = −18.38, e₃₁ = −0.01 and e₃₃ = −0.06 C/m².", "The lowest vibration at Γ, at 17 cm⁻¹, is too near zero to tell whether the crystal would distort."]}, "run_times": {"this_property": ["r²SCAN DFPT Γ-point phonons, permittivity and Born charges with their ground state (8 atoms, 144 k-points, 486-point k-mesh for the density and further k-points of its own for the field's response): 91 s on 16 vCPUs (AMD EPYC).", "r²SCAN DFPT Γ-point phonons with their ground state (8 atoms, 576 k-points): 72 s on 16 vCPUs (AMD EPYC).", "r²SCAN single point with Berry-phase polarisation, 3 runs (8 atoms, 605 k-points): 23 to 37 s each on 4 vCPUs (AMD EPYC), summing to 93 s.", "r²SCAN single point with Berry-phase polarisation, 2 runs (8 atoms, 605 k-points): 18 to 20 s each on 16 vCPUs (AMD EPYC).", "Together these used 60 vCPU-minutes."]}}